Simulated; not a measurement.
{"formula": "Sr2InAlS5", "space_group": "Cmc2_1", "property": "infrared spectrum", "method": {"name": "r²SCAN, from the harmonic vibrations at Γ and the Born charges", "program": "dft", "known_error": "In our tests of r²SCAN on 200 measured infrared and Raman lines of 41 crystals, half of the frequencies were within 1.6% and nine in ten within 7%, soft ones worst, but no intensity was compared with a measurement."}, "notes": ["By symmetry, the optical modes are 9A2, seen in Raman spectra alone; and 17A1 + 8B1 + 17B2, seen in both Raman and infrared spectra.", "Only a few kinds of bond are examined in naming a mode's motion, so it may also stretch others.", "The lines are at their harmonic, transverse frequencies. Stability away from Γ wasn't calculated. Intensities are areas, averaged over directions and for a mole of the formula as it's written. A relative one has the largest as 100, and is null where symmetry forbids the line. Brackets give the direction of the field that is absorbed. Only the main shares of the kinetic energy are given.", "The remaining notes are on the crystal's structure and ground state.", "The gap in r²SCAN is typically 20 to 30% too narrow, by our tests."], "caution": "Some of these results are doubtful; see the notes after them.", "values": {"infrared_active_lines": 42, "strongest_line_cm-1": 381, "its_intensity_km_per_mol": 469, "total_intensity_km_per_mol": 3692, "highest_polar_longitudinal_frequency_cm-1": 512, "lines": [{"frequency_cm-1": 49, "symmetry": "A1 (∥ c)", "relative_intensity": 6, "raman_active": true, "kinetic_energy": "In 40%, S 32%, Sr 22%"}, {"frequency_cm-1": 60, "symmetry": "B2 (∥ b)", "relative_intensity": 1, "raman_active": true, "kinetic_energy": "Sr 68%, In 20%"}, {"frequency_cm-1": 62, "symmetry": "A2", "relative_intensity": null, "raman_active": true, "kinetic_energy": "In 64%, S 25%"}, {"frequency_cm-1": 64, "symmetry": "A1 (∥ c)", "relative_intensity": 0, "raman_active": true, "kinetic_energy": "Sr 80%"}, {"frequency_cm-1": 71, "symmetry": "B2 (∥ b)", "relative_intensity": 21, "raman_active": true, "kinetic_energy": "S 42%, In 26%, Sr 25%"}, {"frequency_cm-1": 76, "symmetry": "B1 (∥ a)", "relative_intensity": 0, "raman_active": true, "kinetic_energy": "In 42%, Sr 38%, S 20%"}, {"frequency_cm-1": 79, "symmetry": "A2", "relative_intensity": null, "raman_active": true, "kinetic_energy": "Sr 79%"}, {"frequency_cm-1": 82, "symmetry": "A2", "relative_intensity": null, "raman_active": true, "kinetic_energy": "Sr 60%, S 33%"}, {"frequency_cm-1": 82, "symmetry": "A1 (∥ c)", "relative_intensity": 6, "raman_active": true, "kinetic_energy": "Sr 46%, S 41%"}, {"frequency_cm-1": 90, "symmetry": "A1 (∥ c)", "relative_intensity": 0, "raman_active": true, "kinetic_energy": "S 44%, Al 22%, Sr 21%"}, {"frequency_cm-1": 94, "symmetry": "B2 (∥ b)", "relative_intensity": 11, "raman_active": true, "kinetic_energy": "S 48%, In 25%, Sr 22%"}, {"frequency_cm-1": 103, "symmetry": "B2 (∥ b)", "relative_intensity": 0, "raman_active": true, "kinetic_energy": "Sr 40%, In 39%, S 15%"}, {"frequency_cm-1": 105, "symmetry": "B1 (∥ a)", "relative_intensity": 1, "raman_active": true, "kinetic_energy": "Sr 86%"}, {"frequency_cm-1": 105, "symmetry": "A1 (∥ c)", "relative_intensity": 20, "raman_active": true, "kinetic_energy": "S 41%, Sr 27%, In 27%"}, {"frequency_cm-1": 106, "symmetry": "A2", "relative_intensity": null, "raman_active": true, "kinetic_energy": "S 54%, Sr 24%"}, {"frequency_cm-1": 110, "symmetry": "B1 (∥ a)", "relative_intensity": 23, "raman_active": true, "kinetic_energy": "S 46%, In 21%, Al 19%"}, {"frequency_cm-1": 112, "symmetry": "B2 (∥ b)", "relative_intensity": 0, "raman_active": true, "kinetic_energy": "Sr 79%"}, {"frequency_cm-1": 119, "symmetry": "B2 (∥ b)", "relative_intensity": 0, "raman_active": true, "kinetic_energy": "S 44%, Sr 33%, Al 18%"}, {"frequency_cm-1": 124, "symmetry": "A1 (∥ c)", "relative_intensity": 0, "raman_active": true, "kinetic_energy": "Sr 49%, S 25%, In 21%"}, {"frequency_cm-1": 145, "symmetry": "A1 (∥ c)", "relative_intensity": 4, "raman_active": true, "kinetic_energy": "Sr 79%"}, {"frequency_cm-1": 147, "symmetry": "A2", "relative_intensity": null, "raman_active": true, "kinetic_energy": "S 68%, Al 27%"}, {"frequency_cm-1": 149, "symmetry": "B1 (∥ a)", "relative_intensity": 8, "raman_active": true, "kinetic_energy": "S 80%"}, {"frequency_cm-1": 155, "symmetry": "B2 (∥ b)", "relative_intensity": 0, "raman_active": true, "kinetic_energy": "Sr 59%, S 29%"}, {"frequency_cm-1": 179, "symmetry": "A1 (∥ c)", "relative_intensity": 3, "raman_active": true, "kinetic_energy": "S 78%"}, {"frequency_cm-1": 182, "symmetry": "B2 (∥ b)", "relative_intensity": 16, "raman_active": true, "kinetic_energy": "S 81%"}, {"frequency_cm-1": 190, "symmetry": "B1 (∥ a)", "relative_intensity": 18, "raman_active": true, "kinetic_energy": "S 93%"}, {"frequency_cm-1": 192, "symmetry": "A2", "relative_intensity": null, "raman_active": true, "kinetic_energy": "S 85%"}, {"frequency_cm-1": 198, "symmetry": "A1 (∥ c)", "relative_intensity": 16, "raman_active": true, "kinetic_energy": "S 62%, In 27%"}, {"frequency_cm-1": 201, "symmetry": "A2", "relative_intensity": null, "raman_active": true, "kinetic_energy": "S 86%"}, {"frequency_cm-1": 204, "symmetry": "B2 (∥ b)", "relative_intensity": 37, "raman_active": true, "kinetic_energy": "S 73%"}, {"frequency_cm-1": 206, "symmetry": "B1 (∥ a)", "relative_intensity": 81, "raman_active": true, "kinetic_energy": "S 80%, Sr 16%"}, {"frequency_cm-1": 213, "symmetry": "A1 (∥ c)", "relative_intensity": 63, "raman_active": true, "kinetic_energy": "S 83%"}, {"frequency_cm-1": 218, "symmetry": "B1 (∥ a)", "relative_intensity": 71, "raman_active": true, "kinetic_energy": "S 88%"}, {"frequency_cm-1": 224, "symmetry": "A2", "relative_intensity": null, "raman_active": true, "kinetic_energy": "S 87%"}, {"frequency_cm-1": 225, "symmetry": "B2 (∥ b)", "relative_intensity": 53, "raman_active": true, "kinetic_energy": "S 88%"}, {"frequency_cm-1": 232, "symmetry": "A1 (∥ c)", "relative_intensity": 20, "raman_active": true, "kinetic_energy": "S 88%"}, {"frequency_cm-1": 236, "symmetry": "B2 (∥ b)", "relative_intensity": 25, "raman_active": true, "kinetic_energy": "S 87%"}, {"frequency_cm-1": 260, "symmetry": "A1 (∥ c)", "relative_intensity": 8, "raman_active": true, "kinetic_energy": "S 88%"}, {"frequency_cm-1": 261, "symmetry": "B2 (∥ b)", "relative_intensity": 0, "raman_active": true, "kinetic_energy": "S 85%"}, {"frequency_cm-1": 270, "symmetry": "A1 (∥ c)", "relative_intensity": 5, "raman_active": true, "kinetic_energy": "S 95%"}, {"frequency_cm-1": 292, "symmetry": "B2 (∥ b)", "relative_intensity": 0, "raman_active": true, "kinetic_energy": "S 89%"}, {"frequency_cm-1": 299, "symmetry": "B2 (∥ b)", "relative_intensity": 13, "raman_active": true, "kinetic_energy": "S 91%"}, {"frequency_cm-1": 301, "symmetry": "A1 (∥ c)", "relative_intensity": 0, "raman_active": true, "kinetic_energy": "S 94%"}, {"frequency_cm-1": 320, "symmetry": "B2 (∥ b)", "relative_intensity": 1, "raman_active": true, "kinetic_energy": "S 95%"}, {"frequency_cm-1": 324, "symmetry": "A1 (∥ c)", "relative_intensity": 4, "raman_active": true, "kinetic_energy": "S 94%"}, {"frequency_cm-1": 380, "symmetry": "A2", "relative_intensity": null, "raman_active": true, "kinetic_energy": "Al 52%, S 48%", "motion": "stretches Al–S"}, {"frequency_cm-1": 381, "symmetry": "B1 (∥ a)", "relative_intensity": 100, "raman_active": true, "kinetic_energy": "Al 53%, S 47%", "motion": "stretches Al–S"}, {"frequency_cm-1": 411, "symmetry": "B2 (∥ b)", "relative_intensity": 70, "raman_active": true, "kinetic_energy": "Al 57%, S 41%", "motion": "stretches Al–S"}, {"frequency_cm-1": 415, "symmetry": "A1 (∥ c)", "relative_intensity": 4, "raman_active": true, "kinetic_energy": "Al 58%, S 41%", "motion": "stretches Al–S"}, {"frequency_cm-1": 485, "symmetry": "A1 (∥ c)", "relative_intensity": 63, "raman_active": true, "kinetic_energy": "Al 66%, S 34%", "motion": "stretches Al–S"}, {"frequency_cm-1": 509, "symmetry": "B2 (∥ b)", "relative_intensity": 8, "raman_active": true, "kinetic_energy": "Al 63%, S 36%", "motion": "stretches Al–S"}]}, "structure": {"cell": {"a": 3.877, "b": 17.774, "c": 12.196}, "sites": [["Sr", "4a", 0, 0.1128, 0], ["Sr", "4a", 0, 0.1242, 0.3657], ["In", "4a", 0, 0.2164, 0.6502], ["Al", "4a", 0, 0.4386, 0.2406], ["S", "4a", 0, 0.0476, 0.6396], ["S", "4a", 0, 0.2865, 0.0078], ["S", "4a", 0, 0.3161, 0.2968], ["S", "4a", 0, 0.3557, 0.6791], ["S", "4a", 0, 0.4984, 0.3992]], "relaxed_in": "r²SCAN", "starting_structure": "a calculated one from the Alexandria database"}, "ground_state": {"method": "r²SCAN", "program": "dft", "energy_above_hull_meV_per_atom": 23, "magnetic_order": "none"}, "notes_on_the_results": {"notes": ["The second strongest line, at 206 cm⁻¹, is 81% as strong as the strongest, so a small error could make them change places.", "The Born charges, as means over directions and each element's atoms, are 2.59 for Sr, 3.33 for In, 2.49 for Al and −2.20 for S. A line's dipole needn't follow from the mean Born charges, since their principal values run from 2.63 to 4.05 for In, from 1.95 to 2.80 for Al and from −2.85 to −1.56 for S."]}, "run_times": {"this_property": ["r²SCAN DFPT Γ-point phonons, permittivity and Born charges with their ground state (18 atoms, 40 k-points, further k-points of its own for the field's response): 1.7 min on 16 vCPUs (Intel Xeon)."]}}